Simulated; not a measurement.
{"material": "amorphous SiO₂/largely crystalline HfO₂ with an oxide layer of 50% Ba and 50% Nb", "family": "dipole layers between amorphous silica and largely crystalline hafnia", "design": {"dopant": "Ba", "codopant": "Nb", "share": 50}, "added_cations_1e14_per_cm2": {"Ba": 3.63, "Nb": 3.63}, "method": "Learned potentials made this structure. NEP89 quenched the two films, and PET-MAD relaxed them, and then, with every mass set to 25 u, melted the middle of the stack at 5000 K, held it at 3200 K for 4.5 ps, cooled it to 1400 K in 9 ps and then to 100 K, and relaxed it. r²SCAN at 500 eV (PAW, Γ point, dipole correction) then relaxed it for up to 12 steps, towards 0.12 eV/Å. Atoms tagged 0 stayed where the potentials put them, and those tagged 2 moved as one body. The undoped stacks' and crystalline oxides' values were calculated beforehand in the DFT code, with the same PAW files. A threshold shift is the vacuum step of a blank, which is the same stack with a layer of HfO₂, less this stack's.", "check_against_measurements": "This method missed its check: for six elements, differences between mean shifts were 0.32 V off, where 0.25 was allowed and predicting no change gives 0.44. That supports a large change's direction, and not its size. The other quantities are unchecked. No measured shift was compared for Ba. No measured shift was compared for Nb.", "limits": "There is no silicon channel, gate metal or fixed charge, and the layer was put at the interface by hand. The potentials have no explicit long-range electrostatics. PET-MAD's energies favour large dipoles more than r²SCAN's do, so it probably exaggerates differences between layers. The slab's free faces can set its gap. The melt's height is fixed by an assumed volume for each oxide, which the added thickness mostly repeats.", "note": "This is one small glass. Its step scatters from glass to glass by 0.6 to 1.2 V, depending on the layer, so only the mean of many is a prediction. A state's shares are as the DFT code divides it among the atoms, and another division would give other shares.", "zero_of_the_shifts": "The blank only adds HfO₂ to HfO₂, which should shift nothing, yet its vacuum step lies 0.26 ± 0.05 V from that of the stack with no layer, for an unknown cause. So the zero of these shifts is unsure by about that much, and those from the blank were mostly more negative than the measured ones.", "threshold_shift_of_all_cells_V": {"mean": -0.804, "standard_error": 0.074, "cells": 128, "mean_from_the_stack_with_no_layer": -0.539}, "r2SCAN": {"vacuum_step_hafnia_less_silica_eV": 0.038, "slab_gap_eV": 3.118, "highest_filled_state_shares": {"O": 0.95, "Si": 0.0, "Hf": 0.05, "Nb": 0.0, "Ba": 0.0}, "lowest_empty_state_shares": {"O": 0.32, "Si": 0.0, "Hf": 0.08, "Nb": 0.6, "Ba": 0.01}, "threshold_shift_V": -1.045, "largest_force_left_eV_per_angstrom": 0.095, "dopants": {"Ba": {"effective_coordination_number": 6.36, "oxygen_bond_angstrom": 2.711, "share_of_its_oxygens_on_Si": 0.32, "share_of_its_oxygens_on_Hf": 0.52}, "Nb": {"effective_coordination_number": 4.53, "oxygen_bond_angstrom": 1.909, "share_of_its_oxygens_on_Si": 0.11, "share_of_its_oxygens_on_Hf": 0.61}}, "Si_O_Si_bridges": 46, "oxygens_on_one_Si": 4, "O_O_bonds": 0}, "structure_from_the_learned_potentials": {"cell_angstrom": [10.5, 10.5, 30.0], "elements": "O Si O Si O O O O O O Si O Si O O O O Si O Si O O O Si O O Si O O O O Si Si Si O O Si O Si O O O O O O O Si Si Si O Si O Si Si O Si O O O O Si O Si Si O O O O O O Si O O Hf O O Hf Hf Hf Hf O Hf O O Hf O Hf Hf Hf Hf O Hf O O O Hf O O Hf Hf O O O O O O O O O O O Hf Hf O O O O O Hf O Hf Hf O Hf Hf O O O Hf O O O O O O O Hf O O O O O O O Nb O Nb O O Ba O O Nb O O O Nb O Ba O O O Ba O Ba O", "tags": "0111001110100100101001000110011000001110001100011101000001111011111110112112122221121222211112211221122221221212112122212112111222211211111212111111111111111111111111", "positions_angstrom": [[3.092, 1.121, 7.744], [0.163, 8.546, 11.591], [5.511, 6.0, 9.748], [5.657, 9.131, 10.979], [2.183, 6.984, 5.953], [3.866, 6.94, 7.994], [1.58, 2.218, 9.713], [10.289, 7.656, 10.344], [2.537, 0.902, 11.753], [9.058, 6.115, 8.662], [2.635, 9.96, 10.991], [5.565, 9.463, 7.586], [1.804, 0.98, 8.71], [0.495, 5.132, 10.275], [3.583, 2.873, 5.93], [0.832, 9.074, 6.592], [8.652, 1.364, 10.268], [8.568, 6.41, 7.152], [1.904, 10.111, 9.561], [7.041, 9.083, 8.147], [3.903, 4.361, 8.227], [5.4, 7.69, 11.707], [1.005, 6.893, 8.265], [4.42, 4.039, 6.713], [9.868, 6.897, 6.262], [7.592, 8.724, 13.607], [7.198, 10.255, 13.306], [9.535, 0.22, 5.583], [8.294, 2.97, 8.213], [0.099, 1.971, 11.962], [4.157, 9.611, 10.647], [8.001, 0.454, 6.116], [0.483, 0.132, 6.318], [3.167, 1.306, 6.139], [6.786, 10.088, 5.378], [8.024, 4.979, 6.529], [6.148, 6.323, 11.239], [9.919, 7.896, 12.884], [6.613, 3.509, 11.696], [7.524, 7.674, 7.394], [7.779, 2.079, 5.938], [0.487, 0.898, 7.765], [6.743, 8.959, 9.753], [1.425, 5.952, 12.66], [7.997, 10.326, 7.645], [5.934, 3.531, 6.92], [3.774, 6.914, 6.349], [7.91, 2.724, 9.803], [1.611, 2.168, 11.328], [1.788, 8.8, 11.813], [7.532, 3.424, 6.861], [7.702, 6.7, 11.786], [3.947, 5.738, 9.1], [5.308, 9.598, 5.989], [4.627, 8.132, 5.638], [0.841, 7.464, 6.741], [4.285, 0.281, 5.571], [6.302, 2.71, 10.257], [6.266, 10.23, 11.986], [10.069, 9.993, 11.258], [9.415, 0.892, 11.612], [4.343, 5.45, 5.885], [10.468, 6.385, 9.394], [8.357, 7.371, 13.169], [8.197, 3.771, 11.12], [2.09, 3.617, 11.81], [5.857, 4.909, 11.995], [2.98, 5.744, 10.378], [4.006, 8.255, 16.318], [1.712, 0.873, 5.507], [1.78, 5.173, 11.336], [6.519, 2.691, 13.063], [3.743, 3.089, 22.615], [1.283, 8.383, 19.352], [10.376, 2.426, 15.448], [8.943, 8.335, 24.57], [4.008, 9.805, 20.538], [10.24, 3.084, 24.198], [2.329, 8.336, 23.097], [4.992, 3.084, 24.199], [6.464, 10.084, 22.807], [6.803, 1.323, 19.043], [6.921, 1.715, 16.984], [8.992, 6.583, 22.612], [9.187, 10.01, 20.558], [8.943, 1.337, 24.569], [10.24, 6.584, 24.197], [10.241, 10.083, 24.198], [7.577, 1.334, 23.094], [1.404, 1.294, 19.26], [9.39, 4.748, 16.779], [9.364, 3.17, 20.417], [9.228, 0.51, 16.582], [8.992, 10.083, 22.612], [3.694, 8.337, 24.573], [3.729, 3.253, 20.525], [0.363, 9.124, 16.355], [3.694, 4.841, 24.574], [2.328, 4.837, 23.098], [3.865, 6.526, 20.443], [0.077, 10.052, 18.944], [0.884, 4.834, 24.62], [3.694, 1.338, 24.572], [8.943, 4.836, 24.57], [1.215, 6.586, 22.809], [7.7, 6.099, 18.622], [8.994, 3.085, 22.611], [6.137, 8.334, 24.618], [7.929, 3.2, 18.886], [6.465, 3.084, 22.809], [10.411, 8.249, 20.824], [4.991, 10.084, 24.199], [8.918, 2.742, 16.954], [8.056, 10.113, 18.783], [6.136, 1.334, 24.62], [5.019, 8.146, 20.405], [1.214, 3.085, 22.81], [1.215, 10.086, 22.81], [7.578, 4.834, 23.094], [5.206, 0.23, 19.242], [2.327, 1.336, 23.098], [9.014, 6.679, 20.315], [2.536, 8.253, 21.001], [7.577, 8.335, 23.095], [6.439, 4.693, 19.496], [2.555, 4.872, 20.929], [10.001, 7.547, 18.467], [3.743, 10.086, 22.614], [4.991, 6.584, 24.198], [6.464, 6.584, 22.807], [3.743, 6.587, 22.614], [8.092, 8.076, 16.553], [5.902, 5.963, 16.266], [0.885, 8.335, 24.622], [7.814, 4.858, 20.981], [10.455, 1.399, 20.749], [7.884, 6.065, 16.482], [2.812, 1.339, 20.956], [10.2, 4.958, 20.182], [0.885, 1.334, 24.622], [4.704, 2.61, 15.465], [6.136, 4.833, 24.62], [5.104, 4.913, 20.972], [2.593, 9.981, 19.082], [9.264, 9.194, 17.424], [1.549, 0.012, 14.392], [6.362, 2.316, 15.033], [2.57, 2.901, 18.95], [10.322, 2.566, 18.502], [1.202, 4.837, 17.982], [4.814, 5.743, 18.687], [2.636, 6.992, 18.681], [0.613, 0.637, 15.787], [1.797, 1.052, 17.113], [7.808, 1.283, 20.86], [7.919, 8.356, 20.955], [4.227, 6.558, 16.968], [6.453, 0.387, 14.584], [9.854, 4.174, 13.626], [7.652, 3.65, 15.439], [8.506, 0.697, 12.94], [8.435, 6.316, 14.382], [1.923, 7.801, 14.517], [5.448, 2.866, 19.448], [4.214, 0.229, 16.791], [2.903, 5.726, 16.084]]}, "structure_after_r2SCAN": {"cell_angstrom": [10.5, 10.5, 30.0], "elements": "O Si O Si O O O O O O Si O Si O O O O Si O Si O O O Si O O Si O O O O Si Si Si O O Si O Si O O O O O O O Si Si Si O Si O Si Si O Si O O O O Si O Si Si O O O O O O Si O O Hf O O Hf Hf Hf Hf O Hf O O Hf O Hf Hf Hf Hf O Hf O O O Hf O O Hf Hf O O O O O O O O O O O Hf Hf O O O O O Hf O Hf Hf O Hf Hf O O O Hf O O O O O O O Hf O O O O O O O Nb O Nb O O Ba O O Nb O O O Nb O Ba O O O Ba O Ba O", "tags": "0111001110100100101001000110011000001110001100011101000001111011111110112112122221121222211112211221122221221212112122212112111222211211111212111111111111111111111111", "positions_angstrom": [[3.092, 1.121, 7.744], [0.202, 8.578, 11.535], [5.516, 6.006, 9.712], [5.672, 9.134, 10.955], [2.183, 6.984, 5.953], [3.866, 6.94, 7.994], [1.58, 2.226, 9.692], [10.302, 7.639, 10.332], [2.588, 0.912, 11.684], [9.058, 6.115, 8.662], [2.669, 9.96, 10.944], [5.565, 9.463, 7.586], [1.804, 0.98, 8.71], [0.517, 5.103, 10.229], [3.583, 2.873, 5.93], [0.832, 9.074, 6.592], [8.65, 1.378, 10.252], [8.568, 6.41, 7.152], [1.932, 10.098, 9.518], [7.041, 9.083, 8.147], [3.903, 4.361, 8.227], [5.403, 7.694, 11.677], [1.005, 6.893, 8.265], [4.42, 4.039, 6.713], [9.868, 6.897, 6.262], [7.555, 8.698, 13.523], [7.209, 10.248, 13.252], [9.535, 0.22, 5.583], [8.294, 2.97, 8.213], [0.124, 1.96, 11.927], [4.183, 9.607, 10.589], [8.001, 0.454, 6.116], [0.483, 0.132, 6.318], [3.167, 1.306, 6.139], [6.786, 10.088, 5.378], [8.024, 4.979, 6.529], [6.177, 6.348, 11.189], [9.928, 7.996, 12.828], [6.645, 3.552, 11.66], [7.524, 7.674, 7.394], [7.779, 2.079, 5.938], [0.487, 0.898, 7.765], [6.765, 8.949, 9.74], [1.41, 5.955, 12.6], [7.997, 10.326, 7.645], [5.934, 3.531, 6.92], [3.774, 6.914, 6.349], [7.92, 2.741, 9.796], [1.634, 2.166, 11.308], [1.831, 8.788, 11.741], [7.532, 3.424, 6.861], [7.735, 6.758, 11.65], [3.947, 5.738, 9.1], [5.308, 9.598, 5.989], [4.627, 8.132, 5.638], [0.841, 7.464, 6.741], [4.285, 0.281, 5.571], [6.313, 2.751, 10.225], [6.271, 10.254, 11.93], [10.142, 10.02, 11.127], [9.446, 0.879, 11.564], [4.343, 5.45, 5.885], [10.47, 6.372, 9.388], [8.39, 7.398, 13.051], [8.224, 3.815, 11.063], [2.115, 3.615, 11.79], [5.897, 4.951, 11.971], [2.997, 5.748, 10.379], [4.17, 8.195, 16.071], [1.712, 0.873, 5.507], [1.788, 5.159, 11.3], [6.599, 2.7, 12.992], [3.975, 3.029, 22.348], [1.511, 8.326, 19.079], [10.541, 2.368, 15.206], [9.175, 8.275, 24.302], [4.222, 9.741, 20.278], [10.472, 3.024, 23.93], [2.561, 8.276, 22.829], [5.224, 3.024, 23.932], [6.696, 10.024, 22.54], [7.02, 1.261, 18.824], [7.136, 1.671, 16.779], [9.224, 6.523, 22.344], [9.417, 9.944, 20.311], [9.175, 1.277, 24.302], [10.472, 6.524, 23.93], [10.473, 10.023, 23.931], [7.809, 1.274, 22.826], [1.623, 1.233, 19.01], [9.663, 4.707, 16.484], [9.585, 3.122, 20.175], [9.41, 0.439, 16.314], [9.224, 10.023, 22.345], [3.926, 8.277, 24.305], [3.951, 3.191, 20.265], [0.595, 9.091, 16.142], [3.926, 4.781, 24.306], [2.56, 4.777, 22.83], [4.093, 6.469, 20.186], [0.297, 9.997, 18.691], [1.116, 4.774, 24.352], [3.926, 1.278, 24.305], [9.176, 4.776, 24.303], [1.447, 6.526, 22.541], [7.914, 6.029, 18.375], [9.226, 3.025, 22.344], [6.369, 8.274, 24.35], [8.151, 3.152, 18.64], [6.697, 3.024, 22.541], [10.646, 8.195, 20.567], [5.223, 10.024, 23.931], [9.146, 2.713, 16.735], [8.285, 10.062, 18.533], [6.368, 1.274, 24.353], [5.235, 8.092, 20.114], [1.446, 3.025, 22.543], [1.447, 10.026, 22.542], [7.81, 4.774, 22.827], [5.427, 0.177, 19.0], [2.559, 1.276, 22.83], [9.243, 6.621, 20.064], [2.758, 8.195, 20.721], [7.809, 8.275, 22.827], [6.65, 4.629, 19.261], [2.782, 4.814, 20.64], [10.214, 7.489, 18.222], [3.975, 10.026, 22.346], [5.223, 6.524, 23.93], [6.696, 6.524, 22.54], [3.975, 6.527, 22.346], [8.325, 8.009, 16.312], [6.096, 5.953, 16.044], [1.118, 8.275, 24.354], [8.046, 4.799, 20.719], [10.682, 1.35, 20.494], [8.068, 5.994, 16.283], [3.036, 1.271, 20.683], [10.432, 4.901, 19.927], [1.118, 1.274, 24.354], [4.834, 2.682, 15.45], [6.368, 4.773, 24.352], [5.333, 4.863, 20.73], [2.819, 9.92, 18.796], [9.468, 9.147, 17.191], [1.748, -0.038, 14.157], [6.468, 2.356, 14.975], [2.807, 2.821, 18.678], [10.538, 2.516, 18.249], [1.449, 4.765, 17.759], [5.015, 5.657, 18.439], [2.862, 6.947, 18.387], [0.794, 0.585, 15.541], [1.97, 1.014, 16.865], [8.031, 1.233, 20.609], [8.149, 8.297, 20.676], [4.403, 6.5, 16.736], [6.451, 0.405, 14.496], [9.949, 4.201, 13.539], [7.774, 3.701, 15.333], [8.557, 0.626, 12.889], [8.504, 6.28, 14.185], [2.078, 7.752, 14.399], [5.675, 2.803, 19.218], [4.376, 0.163, 16.583], [3.108, 5.659, 15.817]]}, "run_times": ["melt and quench of 2 cells with the learned potential PET-MAD, 64 runs (166 atoms): 2,887 to 5,037 s each on 4 vCPUs (AMD EPYC, Intel Xeon).", "r²SCAN relaxation, 128 runs (166 atoms): 111 to 1,310 s each on 16 vCPUs (AMD EPYC, Intel Xeon).", "HSE06 single point, 4 runs (166 atoms): 377 to 458 s each on 16 vCPUs (AMD EPYC)."]}